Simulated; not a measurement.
{"formula": "Ca3Pa2MgP6", "space_group": "C2/m", "property": "Bader charges", "method": {"name": "r²SCAN, with Bader's analysis of the density", "program": "our DFT code", "known_error": "In our tests on over 100 crystals, our DFT code's and VASP's mean charges of an element differed by 0.01 e in the median, and by about 0.3 e at most, in perchlorates, where our DFT code's match a calculation with all the electrons."}, "notes": ["A Bader charge is not an oxidation state: in a salt it's usually smaller, and in an alloy it also counts how the atoms share the space.", "Our own script averages the atoms' charges, and gives any maximum of the density on a bond between two like atoms of a non-metal or metalloid to those atoms.", "The values leave out spin–orbit coupling.", "The remaining notes are on the crystal's structure and ground state.", "Few compounds of Pa have been made, so a missing competing phase is likelier than usual.", "The gap in r²SCAN is typically 20 to 30% too narrow, by our tests."], "structure": {"cell": {"a": 6.993, "b": 12.102, "c": 7.04, "beta": 109.26}, "sites": [["Ca", "2a", 0, 0, 0], ["Ca", "4g", 0, 0.336, 0], ["Pa", "4h", 0, 0.1672, 0.5], ["Mg", "2d", 0, 0.5, 0.5], ["P", "4i", 0.2349, 0, 0.7295], ["P", "8j", 0.247, 0.3292, 0.728]], "relaxed_in": "r²SCAN", "starting_structure": "a calculated one from the Alexandria database"}, "values": {"mean_charges_e": {"Ca": 1.45, "Pa": 2.03, "Mg": 1.67, "P": -1.68}, "mean_basin_volumes_Å3": {"Ca": 13.8, "Pa": 20.0, "Mg": 6.6, "P": 32.2}}, "ground_state": {"method": "r²SCAN", "program": "our DFT code", "energy_above_hull_meV_per_atom": 30, "magnetic_order": "none"}, "repeats": [{"of": "Bader's analysis", "report": ["The program critic2 divided VASP's r²SCAN density of our DFT code's structure among the atoms by Bader's method.", "Bader charges, in e, as each element's mean: Ca +1.45, Pa +2.01, Mg +1.63 and P −1.66."]}], "run_times": {"this_property": ["Our DFT code, r²SCAN single point with Bader charges (12 atoms, 135 k-points): 65 s on 4 vCPUs (Intel Xeon)."]}}